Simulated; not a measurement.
{"formula": "Fe3Ga", "space_group": "P6_3/mmc", "property": "magnetocrystalline anisotropy and orbital moments", "method": {"name": "r²SCAN with spin–orbit coupling, in the projected form, by second variation, summed by tetrahedra, without the spins' canting", "program": "dft", "known_error": "On 20 ferromagnetic metals in our tests, given their measured structures and orders, it had the measured easy direction for 16 and the anisotropy constant within a factor of two for 10, but another order can reverse its sign. r²SCAN has no unique form for spins that can tilt. On 60 random magnets with small cells, in the DFT code but with smearing, older PAW data and coarser k-meshes, the spin–orbit part in its multicollinear form, which we trust less, differed from the projected form's by a median of 21%, and had the other sign for 6."}, "notes": ["The anisotropy is for 0 K, and includes the dipolar energy. We haven't tested the orbital moments against measurements.", "The remaining notes are on the crystal's structure and ground state.", "A real form can lie above another if it is made at high pressure or temperature. DFT can also misrank two forms, as r²SCAN puts rutile above anatase, and hcp Co above bcc.", "r²SCAN puts the magnetic metals Cr, Fe and Co too low in energy beside many of their compounds, so one that has been made can seem unstable, most of all where that element is among its competing phases.", "r²SCAN can give a metal moments that are too large, or that the real one lacks, and can choose the wrong order."], "structure": {"cell": {"a": 5.162, "c": 4.228}, "sites": [["Fe", "6h", 0.8405, 0.681, 0.25], ["Ga", "2c", "1/3", "2/3", 0.25]], "relaxed_in": "r²SCAN", "starting_structure": "a calculated one from the Materials Project"}, "values": {"anisotropy_constant_MJ_per_m3": -0.82, "anisotropy_energy_meV_per_magnetic_atom": -0.083, "easy_plane_at_right_angles_to": "c", "direction_is_clear_of_the_k_point_error": true, "field_that_turns_it_out_of_the_plane_T": 1.2, "spin_magnetisation_T": 1.78, "orbital_moments_μB": {"spins along c": {"Fe": 0.052}, "spins along a": {"Fe": 0.054}}}, "ground_state": {"method": "r²SCAN", "program": "dft", "energy_above_hull_meV_per_atom": 38, "magnetic_order": "ferromagnetic"}, "notes_on_the_results": {"notes": ["Spin–orbit coupling is added to the collinear state by second variation. In r²SCAN the spin moments within atomic spheres are Fe 2.63, Ga −0.15 μB.", "The spins lie in the plane at right angles to c. Along c they cost 0.083 meV per magnetic atom more, so K = −0.82 MJ/m³, to within about 0.10 from the k-points and how they are summed.", "In meV per magnetic atom, the energy along a less that along c is made of −0.068 from spin–orbit coupling in second variation with smearing, −0.021 from removing the smearing and +0.006 from the dipolar fields between the atoms (without a sample's shape). Half the change in each element's spin–orbit energy is Fe −0.057, Ga −0.015. That splits what two elements cause together equally between them, and would add up to the first part if second order were exact.", "Orbital moments are means over a site's atoms, projected on orthogonalised (Löwdin) atomic orbitals, in second variation, and positive where parallel to the atom's spin.", "As a magnet it has no easy axis, and so no magnetic hardness.", "The dipolar part is summed over the spin density of the run without spin–orbit coupling. It leaves out each atom's field on itself, taking an atom to be all the points that lie nearest to it. With touching spheres as the atoms, it would be +0.005 meV per magnetic atom, in place of +0.006.", "In its projected form, r²SCAN sees the spin density only along the direction that is being tested, so a tilt of the spins away from that direction has no exchange field. Symmetry lets the spins cant when they lie along some of these directions. The projected form leaves out the energy of that canting, which can exceed the whole anisotropy, and reverse its sign.", "The finest k-mesh has 11,907 points. The directions' energies are summed on it by tetrahedra, which have no smearing but converge more slowly with the k-mesh. The density, the spin and orbital moments and the elements' shares have a Gaussian smearing of 0.1 eV. The PAW data and the cutoff, of 561 eV, are the defaults of the DFT code.", "The remaining notes are on the crystal's structure and ground state.", "The crystal lies 38 meV per atom above another structure of this formula, a measured one (COD 1525358) in space group Pm-3m."]}, "run_times": {"this_property": ["r²SCAN single point (8 atoms, 441 k-points, spin-polarised): 12 s on 4 vCPUs (Intel Xeon).", "NumPy and SciPy, dipolar sum over the spin density: 3 s on 4 vCPUs (Intel Xeon).", "r²SCAN single point with force-theorem magnetic anisotropy, continued from the converged state, 2 runs (8 atoms, 441 k-points, spin-polarised): 2.1 min (3,528-point k-mesh for the non-self-consistent bands) and 4.7 min (11,907-point k-mesh for the non-self-consistent bands) on 4 vCPUs (Intel Xeon).", "Together these used 28 vCPU-minutes."]}}